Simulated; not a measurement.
{"formula": "TiMn2", "space_group": "P6_3/mmc", "property": "relaxed structure and ground state", "method": {"name": "vdW-DF3-opt2", "program": "VASP 6.6.1", "in_general": "The crystal is relaxed with density functional theory in VASP, a plane-wave PAW code, using vdW-DF3-opt2, a nonlocal van der Waals functional, with spin. DFT starts from a learned potential's guess (PET-MAD or PET-OMat) where that lies near the starting structure, and from the starting structure too where the guess goes far. A few collinear magnetic orders are tried wherever a moment survives, and the relaxation keeps the starting symmetry unless such an order lowers it. All this is at 0 K, for perfectly ordered crystals, without zero-point energy, spin–orbit coupling or a Hubbard U. VASP gives the energies, forces and stresses, and our own optimiser moves the atoms and the cell, with the stress corrected for the finite cutoff."}, "notes": ["This is the lowest state found from 17 collinear starts."], "values": {"volume_Å3_per_atom": 12.33, "density_g_per_cm3": 7.08, "formation_energy_eV_per_atom": -0.322, "band_gap_eV": 0.0, "magnetic_order": "none"}, "structure": {"cell": {"a": 4.691, "c": 7.761}, "sites": [["Ti", "4f", "1/3", "2/3", 0.063], ["Mn", "2a", 0, 0, 0], ["Mn", "6h", 0.8277, 0.6554, 0.25]], "relaxed_in": "vdW-DF3-opt2", "starting_structure": "a measured one from the Crystallography Open Database", "before_relaxation": {"space_group": "P6_3/mmc", "cell": {"a": 4.833, "c": 7.938}, "sites": [["Ti", "4f", "1/3", "2/3", 0.064], ["Mn", "2a", 0, 0, 0], ["Mn", "6h", 0.8279, 0.6558, 0.25]]}}, "measured": ["Measured at an unlisted temperature: a = 4.833 Å and c = 7.938 Å (Portugaliae physica 17, 173, 1986; COD 1523418). The relaxed volume is 7.9% smaller. In the measured cell, the relaxed fractional coordinates put every atom within 0.01 Å of its measured place."], "notes_on_the_results": {"notes": ["Relaxed TiMn₂: space group P6_3/mmc, 12 atoms in the primitive cell, 12.33 Å³ per atom, 7.08 g/cm³", "Neighbours: Ti has 12 Mn (3 at 2.75 and 9 at 2.76 Å) and 4 Ti (3 at 2.88 and 1 at 2.90 Å). Mn1 has 6 Mn at 2.39 Å and 6 Ti at 2.75 Å [icosahedron]. Mn2 has 6 Mn (2 at 2.27, 2 at 2.39 and 2 at 2.42 Å) and 6 Ti at 2.76 Å [icosahedron].", "Formation energy: −0.322 eV per atom, from ω-Ti (space group P6/mmm; vdW-DF3-opt2 puts this form 12 meV per atom lower than hcp Ti) and antiferromagnetic fcc Mn (space group Fm-3m, not its usual form).", "Magnetism: no moments.", "Band gap (vdW-DF3-opt2): none, so it is a metal. The density of states at the Fermi level, averaged over about 0.1 eV, is 1.40 per eV per atom."]}, "run_times": {"this_calculation": ["The learned potential PET-OMat, first guess at the structure, which DFT may not use (12 atoms): 8 s on 4 vCPUs (Intel Xeon).", "VASP, vdW-DF3-opt2 single point, 20 runs (12 atoms): from 99 s (192 k-points, light settings) to 19 min (196 k-points, spin-polarised, light settings) on 16 vCPUs, summing to 2.2 h.", "VASP, vdW-DF3-opt2 single point, 12 runs (24 atoms, spin-polarised): from 14 min (98 k-points, light settings) to 66 min (96 k-points, light settings) on 32 vCPUs, summing to 6.4 h.", "The learned potential PET-OMat, finite-difference Hessian to precondition DFT's relaxation, 11 runs: from 7 s (12 atoms) to 15 s (24 atoms) on 4 vCPUs, summing to 2.0 min.", "VASP, vdW-DF3-opt2 relaxation, 9 runs (12 atoms): from 6.5 min (486 k-points, 3 steps) to 2.2 h (144 k-points, spin-polarised, 8 steps) on 16 vCPUs, summing to 4.8 h.", "VASP, vdW-DF3-opt2 relaxation, 4 runs (24 atoms, spin-polarised): from 92 min (243 k-points, 7 steps) to 2.5 h (250 k-points, 3 steps) on 32 vCPUs, summing to 8.7 h.", "VASP, vdW-DF3-opt2 single point with band energies (12 atoms, 405 k-points, bands at 88 k-points): 8.2 min on 16 vCPUs (AMD EPYC).", "Together these used 594 vCPU-hours."]}}